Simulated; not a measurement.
{"formula": "LaNi2P2", "space_group": "I4/mmm", "property": "electron–phonon coupling and superconductivity", "method": {"name": "Harmonic phonons and their coupling to the electrons by linear response in r²SCAN, without spin–orbit coupling, and then the isotropic Eliashberg equations, with an assumed μ* of 0.13, the conventional value (arXiv:cond-mat/9604124), which we take at the phonons' root mean square energy", "program": "dft", "known_error": "In our tests on 39 superconductors it gave 0.3 to 5.5 times the measured transition temperature, and typically 1.3 times, on 20 its λ was typically 1.5 times the value inferred from experiment, and a few metals that hardly superconduct, or don't, got transitions of up to 12 K."}, "notes": ["The mesh of phonons stands for a supercell 11 Å wide. The electrons' smearing of 0.4 eV, with which the phonons were calculated, can hide a weak charge-density wave. For the sums over the Fermi surface, the phonons and their coupling were interpolated onto a much denser mesh.", "Spin fluctuations are left out, and if they are strong here they would lower the transition, or remove it.", "In our test, V and two compounds of Ni got three to five times their measured transitions, and other crystals that are rich in V, Cr or Ni may too.", "Our own script gets the gap at 0 K, which is Δ and not 2Δ, from the isotropic transition by Mitrović's fit, the coherence length from that gap, and the penetration depth from λ and the plasma energy, as means over directions for a crystal without defects."], "caution": "Some of these results are doubtful; see the notes after them.", "values": {"electron_phonon_coupling_lambda": 0.74, "lambda_by_the_element_that_moves": {"La": 0.18, "Ni": 0.34, "P": 0.21}, "three_lowest_branches_share_of_lambda_percent": 44, "most_strongly_coupled_share_of_the_zone_that_gives_half_of_lambda_percent": 43, "superconducting_temperature_K": 4.6, "superconducting_temperature_at_other_mu_star_K": {"0.10": 6.2, "0.16": 3.4}, "superconducting_temperature_anisotropic_K": 5.2, "superconducting_temperature_by_mcmillans_formula_K": 5.1, "superconducting_temperature_by_allen_and_dynes_formula_K": 5.3, "superconducting_gap_meV": 0.72, "gap_spread_percent": 70, "london_penetration_depth_nm": 58, "coherence_length_nm": 75, "sommerfeld_coefficient_with_phonon_enhancement_mJ_per_K2_per_mol_of_formula_units": 12, "states_of_both_spins_at_fermi_level_per_eV_per_atom": 0.61, "plasma_energy_eV": 4.5, "root_mean_square_fermi_speed_1e6_m_per_s": 0.45, "coupling_weighted_logarithmic_mean_phonon_energy_meV": 14, "coupling_weighted_root_mean_square_phonon_energy_meV": 20, "lambda_times_mean_square_phonon_energy_meV2": 290, "phonon_energy_below_which_half_of_lambda_lies_meV": 13, "highest_phonon_energy_meV": 42}, "measured": ["The measured Sommerfeld coefficient is 7.4 mJ/K² per mole of formula units, at low temperatures, from the heat capacity, on a polycrystal (Goetsch et al., arXiv:1112.1864, 2011).", "A measured coefficient includes the enhancement of the electrons' mass by phonons and by spin fluctuations.", "Measured: Sommerfeld coefficient 1.48 mJ/(K² mol of atoms) (at low temperatures, from the heat capacity, on a polycrystal)."], "structure": {"cell": {"a": 3.902, "c": 10.529}, "sites": [["La", "2a", 0, 0, 0], ["Ni", "4d", 0, 0.5, 0.25], ["P", "4e", 0, 0, 0.3559]], "relaxed_in": "r²SCAN", "starting_structure": "a measured one from the Crystallography Open Database"}, "ground_state": {"method": "r²SCAN", "program": "dft", "energy_above_hull_meV_per_atom": 14, "magnetic_order": "none"}, "notes_on_the_results": {"notes": ["The anisotropic transition temperature is from equations that let the gap vary over the Fermi surface, and follow the density of states away from the Fermi level. At a quarter of that temperature, the middle 90% of the states at the Fermi level have gaps of 0.55 to 1.08 meV, a spread of 70% of their mean.", "With an eighth of the points on the mesh for the Fermi surface, λ comes out within 1%, and the transition within 0.1 K. The full mesh's density of states is within 3% of the converged one. The phonons' own mesh wasn't refined. At q = (0.5, 0, 0.5) in the reciprocal axes of the cell that is given, where a distortion would double the primitive cell, the phonons are merely interpolated, so an instability there could be missed.", "The remaining notes are on the crystal's structure and ground state.", "Its cell's c ends 9% longer than in the measured structure from which it began, which is beyond the usual error."]}, "run_times": {"this_property": ["r²SCAN single point, 2 runs (5 atoms): 6 s (128 k-points) and 12 s (1,125 k-points) on 4 vCPUs (Intel Xeon).", "r²SCAN relaxation (5 atoms, 512 k-points, 3 steps): 5 s on 4 vCPUs (AMD EPYC).", "r²SCAN DFPT electron–phonon coupling with its ground state, Boltzmann resistivity and Eliashberg equations (5 atoms, 432 k-points, 16-point q-mesh, 8,192-point fine k- and q-mesh): 1.7 h on 16 vCPUs (Intel Xeon).", "Together these used 27 vCPU-hours."]}}